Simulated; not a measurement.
{"formula": "LiGdF4", "space_group": "I4_1/a", "property": "the electronic and static permittivities, Born charges and optical vibrations at Γ", "method": {"name": "the dielectric response, starting from the crystal as relaxed in LDA", "program": "our DFT code", "run_in": "LDA", "as_run": ["Our DFT code calculated the response to a field and the vibrations at Γ by perturbation theory in LDA, for the relaxed crystal, in its magnetic order."], "by_quantity": ["birefringence: LDA, of the electrons alone, at long wavelengths; in size", "refractive index: LDA, of the electrons alone, at long wavelengths"], "in_general": "Perturbation theory gives the electronic permittivity and, except in most magnets, the Born charges. Where it can't take the ground state's functional, another stands in. Harmonic vibrations give the ions' part. Against measurements, r²SCAN's electronic permittivity was typically 5% off (HSE06's 2%), at worst 31% high or 66% low, and the top frequency 3%. Across 120 crystals, r²SCAN's static permittivity was typically 4% off below 20, and 21% above. Our DFT code gives the electrons' response and force constants. A repeat uses VASP. Our own scripts take slopes where runs give only forces or Berry phases, impose symmetry and sum rules, find the modes, and apply Gonze and Lee's formulas."}, "notes": ["Our DFT code calculated the response to a field and the vibrations at Γ by perturbation theory in LDA, for the relaxed crystal, in its magnetic order."], "values": {"electronic_permittivity": 2.52, "static_permittivity": 8.3, "refractive_index": 1.588, "birefringence": 0.049, "lowest_optical_vibration_at_Γ_in_cm⁻¹": 117, "highest_vibration_at_Γ_without_the_longitudinal_shift_in_cm⁻¹": 490, "highest_vibration_at_Γ_with_the_longitudinal_shift_in_cm⁻¹": 588}, "structure": {"origin_choice": 2, "cell": {"a": 5.108, "c": 10.753}, "sites": [["Li", "4a", 0, 0.25, 0.125], ["Gd", "4b", 0, 0.25, 0.625], ["F", "16f", 0.1599, 0.0268, 0.7943]], "relaxed_in": "LDA", "starting_structure": "a calculated one, made by putting other elements into a structure from the Materials Project or the Crystallography Open Database and relaxing it with the learned potential PET-OMat"}, "notes_on_the_results": {"notes": ["Electronic permittivity ε∞, with the ions held: 2.47 in the plane of a and b and 2.63 along c, with a mean of 2.52. Well below the gap and above the vibrations, the mean gives a refractive index of 1.588, and the birefringence is 0.049, with the higher index for a field along c.", "Born charges in e, as means over directions: Li +1.11, Gd +3.72 (principal values +3.51, +3.51 and +4.13), F −1.21 (principal values −1.71, −1.19 and −0.72).", "Static permittivity, with the ions free and the cell held: 8.31 in the plane of a and b and 8.25 along c, with a mean of 8.29. Of the 5.77 that the ions add to the mean, 2.01 comes from the vibration at 124 cm⁻¹ (kinetic energy 90% F), 0.93 from that at 192 cm⁻¹ (86% F and 11% Gd) and 0.84 from that at 285 cm⁻¹ (74% F and 19% Gd). The polar vibrations' mean frequency, weighted by what each adds and taken over inverse squares, is 178 cm⁻¹.", "Optical vibrations at Γ, without the longitudinal shift, run from 117 to 490 cm⁻¹, and number 33. The lowest one's kinetic energy is 65% Gd and 34% F, and the highest one's 73% Li and 27% F. With the field that a long polar wave brings, the highest frequency in any direction is 588 cm⁻¹, and that vibration's kinetic energy is 63% Li and 34% F."]}, "run_times": {"this_calculation": ["Our DFT code, LDA DFPT Γ-point phonons, permittivity and Born charges with their ground state (12 atoms, 75 k-points, spin-polarised): 67 s on 16 vCPUs (AMD EPYC)."]}}